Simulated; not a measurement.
{"formula": "FeI2", "space_group": "C2/m", "property": "a U for most anions' p and metals' d shells, and the gap", "method": {"name": "ACBN0, starting from the crystal as relaxed in r²SCAN+U+rVV10 (U = 2.5 eV on Fe)", "program": "Octopus 16.4; Quantum ESPRESSO 7.5", "run_in": "PBEsol+U by ACBN0", "as_run": ["Octopus calculated a U, less its J, for each shell below, from its own orbitals and occupations by ACBN0, self-consistently in PBEsol, starting from the ground state's magnetic order, without spin–orbit coupling and with no atom moved."], "in_general": "ACBN0 gives most anions' p shells and most metals' filled or filling d shells a U, from their Hartree–Fock energy, self-consistently in PBEsol without spin–orbit coupling. Its orbitals aren't orthogonalised, which can change gaps by 1 eV. A magnet starts from its ground state's order, and its orbitals' states aren't searched. On 67 crystals, four magnetic, our tests missed measured gaps by 0.5 eV on average, and by up to 2.4. Octopus calculates the U's and the bands, and Quantum ESPRESSO checks the gap with the same U's. Our own scripts read the gaps from them."}, "notes": ["Octopus calculated a U, less its J, for each shell below, from its own orbitals and occupations by ACBN0, self-consistently in PBEsol, starting from the ground state's magnetic order, without spin–orbit coupling and with no atom moved.", "Hubbard U: Fe 3d 9.42 and I 5p 4.14 eV. No other shell gets one. A state counts towards a U by its share on that shell, so the U is smaller, often by half, where the shell's band mixes with another.", "The band edges were sought on the k-mesh, and at the ground state's own edges and nearest valleys.", "These electrons may settle in several states, and Octopus can't search for the lowest, so the gap may be that of a higher one."], "structure": {"cell": {"a": 6.956, "b": 4.119, "c": 6.773, "beta": 90.52}, "sites": [["Fe", "2a", 0, 0, 0], ["I", "4i", 0.3328, 0, 0.2397]], "relaxed_in": "r²SCAN+U+rVV10 (U = 2.5 eV on Fe)", "starting_structure": "a calculated one from the Materials Project"}, "values": {"band_gap_by_ACBN0_in_eV": null, "mean_U_of_the_most_electronegative_anion's_p_shell_by_ACBN0_in_eV": null}, "notes_on_the_results": {"notes": ["Warning: ACBN0 is not settled, since Quantum ESPRESSO, which checks each of its gaps with the same U's, couldn't complete that here. So the values below may be far off, and don't count as results.", "Band gap: those U's give 3.89 eV.", "Moments in those shells, with the ground state's in atomic spheres after them: Fe 3d 3.80 (3.63) μB."]}, "run_times": {"this_calculation": ["Octopus, PBEsol ACBN0 self-consistent DFT+U ground state with a second run without U (6 atoms, 16 k-points, 24×40×42 real-space grid, spin-polarised): 22 min on 16 vCPUs (AMD EPYC)."]}}